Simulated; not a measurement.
{"formula": "SrAg2", "space_group": "Imma", "property": "Bader charges", "method": {"name": "r²SCAN, with Bader's analysis of the density", "program": "our DFT code", "known_error": "In our tests on over 100 crystals, our DFT code's and VASP's mean charges of an element differed by 0.01 e in the median, and by about 0.3 e at most, in perchlorates, where our DFT code's match a calculation with all the electrons."}, "notes": ["A Bader charge is not an oxidation state: in a salt it's usually smaller, and in an alloy it also counts how the atoms share the space.", "Our own script averages the atoms' charges, and gives any maximum of the density on a bond between two like atoms of a non-metal or metalloid to those atoms.", "Electrons between the atoms, as in an electride, count as an atom's unless the density has a maximum there."], "caution": "The crystal's structure or ground state is in some doubt; see the notes after the results.", "structure": {"cell": {"a": 4.809, "b": 7.703, "c": 8.27}, "sites": [["Sr", "4e", 0, 0.25, 0.0448], ["Ag", "8h", 0, 0.0548, 0.6629]], "relaxed_in": "r²SCAN", "starting_structure": "a measured one from the Crystallography Open Database"}, "values": {"mean_charges_e": {"Sr": 1.37, "Ag": -0.68}, "mean_basin_volumes_Å3": {"Sr": 20.5, "Ag": 28.0}}, "ground_state": {"method": "r²SCAN", "program": "our DFT code", "energy_above_hull_meV_per_atom": 0, "magnetic_order": "none"}, "notes_on_the_results": {"notes": ["The remaining notes are on the crystal's structure and ground state.", "Learned potentials relaxed some other structures of this formula and put them higher, and DFT didn't calculate them, so one may still be lower."]}, "run_times": {"this_property": ["Our DFT code, r²SCAN single point with Bader charges (6 atoms, 576 k-points): 21 s on 4 vCPUs (Intel Xeon)."]}}